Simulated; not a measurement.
{"molecule": "MoCl(CO)", "what": "How carbonylchloromolybdenum ionises, takes up an electron and breaks into ions, in the gas", "formula": "CClMoO", "ligands": {"CO": "carbonyl"}, "about": "Each species is calculated as one molecule in vacuum, in its lowest form found. Molecules are chosen to fill series, and some have never been made.", "series": ["The ions of MCl(CO), in the gas", "The ions of Mo(CO)X, in the gas", "The ions of MoClL (L neutral), in the gas", "The ions of MoClₙ(CO), in the gas", "The ions of MoCl(CO)ₙ, in the gas", "Ions by the loss of Cl from MCl(CO), in the gas", "Ions by the loss of X from Mo(CO)X, in the gas", "Ions by the loss of Cl from MoClL (L neutral), in the gas", "Ions by the loss of Cl from MoCl(CO)ₙ, in the gas", "Ions by the loss of CO from MCl(CO), in the gas", "Ions by the loss of CO from Mo(CO)X, in the gas", "Ions by the loss of L from MoClL (L neutral), in the gas", "Ions by the loss of CO from MoClₙ(CO), in the gas", "Ions by the loss of CO from MoCl(CO)ₙ, in the gas"], "method": {"program": "PySCF 2.15.1, with density fitting. Our own code converges most of its orbitals, by direct minimisation, moves the atoms, and does some of its sums in a faster order.", "structures": "Relaxed in ωB97X-D3(BJ) and def2-TZVP (def2-SVP on C and H past 12 atoms), with core potentials beyond Kr, and with diffuse s and p functions for an anion. Differences of its forces gave the harmonic vibrations. Hirshfeld's charges and spins rest on spherical, spin-restricted Hartree–Fock atoms in their ground configurations, with fractional fillings.", "search": "A neutral's shapes, conformers and spins were searched with the learned potential OrbMol-v2, and then with DFT. Each ion was relaxed in its likely spins, first in def2-SVP, from the neutral's structure, from forms that the potential proposed and, with up to 8 atoms, from stretched and bent ones. It's the lowest form that any start reached, even if its bonds changed. Other isomers weren't searched for, and may lie lower.", "energies": "Differences of single points on those structures, with all electrons and scalar relativity (X2C), in x2c-TZVPPall with diffuse s, p and d functions (on H, x2c-TZVPall with a diffuse s). Each electronic state is the lowest found in ωB97X-D3(BJ), and the other methods start from it. Open shells are unrestricted, and so is a singlet where that was found to lower it. The main method is ωB97M-V, whose VV10 term is added after convergence, and B2GP-PLYP is a double hybrid. Each species has the spin that is lowest in ωB97M-V, unless all three other functionals put another lower. PBE0, and r²SCAN more so, tend to spread a hole or an extra electron too widely, which makes such ions too stable. An anion counts only if it holds its electron, in ωB97M-V and at its own structure, since the energy of one that doesn't depends on the basis.", "CCSD(T)": "On BHandHLYP's determinant of the same state, in x2c-QZVPPall with diffuse s to f functions (on H, x2c-TZVPPall with diffuse s and p). The empty orbitals are cut to the natural ones with fillings over about 10⁻⁴, and MP2 adds the rest. The valence is correlated, with the outer core of groups 1 to 12 and the filled d shell of groups 13 and 14. It isn't extrapolated to a complete basis.", "shared_terms": "Every method's value includes the same spin–orbit shift, from two-component X2C with Boettger's screening, in a split-valence basis, with 30% exact and 70% non-collinear Slater exchange, whose spin part is scaled where a transition metal's spin would otherwise change. In tests that scaling itself lowered a state by up to 0.14 eV (2% of an ionisation energy), and which states had it isn't recorded. The shift can also miss much of a degenerate level's lowering, which matters most in small radicals of heavy metals. Adiabatic values and thresholds are for 0 K, with the same unscaled zero-point energies. Vertical ones have none. An affinity is positive where the anion lies below the neutral.", "neutrals_whose_search_was_refined_in_PBE0-D3(BJ)_in_dft": ["MoCl", "CO"]}, "checks_against_measurements": ["On 24 measured vertical ionisation energies of transition metals' compounds (d⁰ and d¹⁰ halides and oxides, metallocenes and two carbonyls), ωB97M-V is off by a mean of 0.22 eV (2.3%), which passes the limit of 5% that was set beforehand, as do its trends. It had no case like this one, so this counts as unchecked.", "On 23 measured adiabatic ionisation energies of transition metals' compounds (small oxides, carbonyls, Cp compounds and three monofluorides), ωB97M-V is off by a mean of 0.22 eV (2.9%), which passes the limit of 5% that was set beforehand, as do its trends. It had no case like this one, so this counts as unchecked.", "On 36 measured adiabatic electron affinities of transition metals' compounds (mostly oxides and carbonyls, with only two halides), ωB97M-V is off by a mean of 0.20 eV (9.8%), which passes the limit of 12% that was set beforehand, as do its trends. It had no case like this one, so this counts as unchecked.", "On 14 measured vertical detachment energies (two thirds of them of metal halides' closed-shell anions), ωB97M-V is off by a mean of 0.13 eV (2.7%), but that is too few to judge. It gave no value for 1 more. Its mean signed error is -2.0%, and its largest is 0.22 eV. Its differences between related molecules are 17% off, and 5 of the 5 that are clearly not zero have the right sign. The other methods' mean errors are PBE0-D3(BJ) 11.1% on 14, r²SCAN-D4 15.0% on 14, B2GP-PLYP-D3(BJ) 5.4% on 14, CCSD(T) 1.2% on 14.", "On 16 measured thresholds of dissociative ionisation (of halomethanes, three hydrides and three carbonyls), ωB97M-V is off by a mean of 0.25 eV (2.1%), which passes the limit of 3% that was set beforehand, as do its trends. It had no case like this one, so this counts as unchecked.", "Vertical affinities and the other thresholds have no check of their own."], "check_of_the_search": "120 of these molecules, of up to 25 atoms, were drawn at random and calculated again from other starts, with twice the search. Of 63 main-group ones, 59 kept their ionisation energies and adiabatic affinity within 0.05 eV (about 0.5% of an ionisation energy), and in 1 a value changed by over 0.2 eV or only one search found the ion. Of 57 with a transition metal, 54 kept their ionisation energies and adiabatic affinity within 0.05 eV (about 0.5% of an ionisation energy), and in none a value changed by over 0.2 eV or only one search found the ion.", "check_in_a_second_code": "Psi4 1.11 repeated ωB97M-V's single points for 56 small molecules drawn at random, from its own first guess and with no search for the electronic state. Of 99 adiabatic ionisation energies and affinities, 88 agree within 0.02 eV (about 0.2% of an ionisation energy, or 1% of an affinity), and 9 differ by over 0.1 eV. In 8 of those Psi4's total energies are the higher, as they would be if it stopped in a higher state. The median difference is 0.3 meV. ", "doubts": ["Some of these results are doubtful; see the notes after them."], "ionisation": {"vertical_ionisation_energy": {"eV": {"ωB97M-V": 8.35, "PBE0-D3(BJ)": 8.52, "r²SCAN-D4": 8.68, "B2GP-PLYP-D3(BJ)": 8.43, "CCSD(T)": 8.52}, "agreement": "They agree on its sign, and span 0.33 eV (4% of ωB97M-V's).", "of_which_eV": {"spin–orbit": -0.01}}, "adiabatic_ionisation_energy": {"eV": {"ωB97M-V": 7.93, "PBE0-D3(BJ)": 8.08, "r²SCAN-D4": 8.16, "B2GP-PLYP-D3(BJ)": 7.97, "CCSD(T)": 8.05}, "agreement": "They agree on its sign, and span 0.23 eV (3% of ωB97M-V's).", "of_which_eV": {"zero-point": 0.0, "spin–orbit": 0.0}}, "the_ion's_relaxation_from_the_neutral's_structure_in_ωB97M-V_eV": -0.42, "the_orbital_that_is_emptied_in_ωB97M-V": {"percent_on": {"Mo 4d": 51, "Mo 5s": 39, "Cl 3p": 5}, "rms_radius_Å": 1.6, "without_that_electron_it_is_a": "quintet"}}, "attachment": {"vertical_electron_affinity": {"eV": {"ωB97M-V": 1.13, "PBE0-D3(BJ)": 1.14, "r²SCAN-D4": 1.15, "B2GP-PLYP-D3(BJ)": 1.04, "CCSD(T)": 1.13}, "agreement": "They agree on its sign, and span 0.11 eV (10% of ωB97M-V's).", "of_which_eV": {"spin–orbit": 0.0}}, "adiabatic_electron_affinity": {"eV": {"ωB97M-V": 1.29, "PBE0-D3(BJ)": 1.44, "r²SCAN-D4": 1.48, "B2GP-PLYP-D3(BJ)": 1.31, "CCSD(T)": 1.47}, "agreement": "They agree on its sign, and span 0.19 eV (15% of ωB97M-V's).", "of_which_eV": {"zero-point": 0.01, "spin–orbit": 0.0}}, "anion's_vertical_detachment_energy": {"eV": {"ωB97M-V": 1.64, "PBE0-D3(BJ)": 1.76, "r²SCAN-D4": 1.75, "B2GP-PLYP-D3(BJ)": 1.63, "CCSD(T)": 1.79}, "agreement": "They agree on its sign, and span 0.16 eV (10% of ωB97M-V's).", "of_which_eV": {"spin–orbit": 0.0}}, "the_ion's_relaxation_from_the_neutral's_structure_in_ωB97M-V_eV": -0.15, "the_extra_electron's_orbital_in_the_relaxed_anion_in_ωB97M-V": {"percent_on": {"Mo 4d": 46, "C 2p": 29, "O 2p": 19}, "rms_radius_Å": 1.7, "without_that_electron_it_is_a": "sextet"}}, "breaking": {"a_threshold_is": "The least energy that an electron has to bring, for two parts at rest in their lowest forms. An ion can appear later than that, since no barrier or rate of breaking is calculated, and attachment happens only at the molecule's resonances, which aren't calculated either. A negative threshold means that the step gives out energy. To break a bond into neutrals or an ion pair, an electron usually has to excite the molecule first, which can take several eV more than the energy given. Only the breaks that are listed were calculated, and another, such as one within a ligand or the loss of H2 or HX, may need less.", "breaks": [{"parts": [{"species": "Mo(CO)", "name": "carbonylmolybdenum", "spins": {"Mo(CO)": "quintet", "Mo(CO)⁺": "sextet", "Mo(CO)⁻": "quartet"}, "in_ωB97M-V_eV": {"adiabatic ionisation energy": 6.13, "adiabatic electron affinity": 0.87}}, {"species": "Cl", "name": "chlorine atom", "spins": {"Cl": "doublet", "Cl⁺": "triplet", "Cl⁻": "singlet"}, "in_ωB97M-V_eV": {"adiabatic ionisation energy": 12.99, "adiabatic electron affinity": 3.59}}], "thresholds": [{"bond dissociation energy at 0 K": "MoCl(CO) → Mo(CO) + Cl", "eV": {"ωB97M-V": 4.9, "PBE0-D3(BJ)": 4.75, "r²SCAN-D4": 4.8, "B2GP-PLYP-D3(BJ)": 4.88, "CCSD(T)": 4.82}, "agreement": "They agree on its sign, and span 0.15 eV (3% of ωB97M-V's).", "of_which_eV": {"zero-point": -0.03, "spin–orbit": -0.04}}, {"dissociative ionisation": "e⁻ + MoCl(CO) → Mo(CO)⁺ + Cl + 2 e⁻", "eV": {"ωB97M-V": 11.03, "PBE0-D3(BJ)": 11.22, "r²SCAN-D4": 11.44, "B2GP-PLYP-D3(BJ)": 11.1, "CCSD(T)": 11.1}, "agreement": "They agree on its sign, and span 0.41 eV (4% of ωB97M-V's).", "of_which_eV": {"zero-point": -0.04, "spin–orbit": -0.04}, "dissociation_energy_of_MoCl(CO)⁺_into_these_in_ωB97M-V_eV": 3.1}, {"dissociative ionisation": "e⁻ + MoCl(CO) → Mo(CO) + Cl⁺ + 2 e⁻", "eV": {"ωB97M-V": 17.89, "PBE0-D3(BJ)": 17.72, "r²SCAN-D4": 17.83, "B2GP-PLYP-D3(BJ)": 17.77, "CCSD(T)": 17.72}, "agreement": "They agree on its sign, and span 0.17 eV (1% of ωB97M-V's).", "of_which_eV": {"zero-point": -0.03, "spin–orbit": -0.02}, "dissociation_energy_of_MoCl(CO)⁺_into_these_in_ωB97M-V_eV": 9.96}, {"dissociative attachment": "e⁻ + MoCl(CO) → Mo(CO)⁻ + Cl", "eV": {"ωB97M-V": 4.03, "PBE0-D3(BJ)": 4.01, "r²SCAN-D4": 4.04, "B2GP-PLYP-D3(BJ)": 4.11, "CCSD(T)": 3.79}, "agreement": "They agree on its sign, and span 0.32 eV (8% of ωB97M-V's).", "of_which_eV": {"zero-point": -0.04, "spin–orbit": -0.05}, "dissociation_energy_of_MoCl(CO)⁻_into_these_in_ωB97M-V_eV": 5.32}, {"dissociative attachment": "e⁻ + MoCl(CO) → Mo(CO) + Cl⁻", "eV": {"ωB97M-V": 1.32, "PBE0-D3(BJ)": 1.23, "r²SCAN-D4": 1.23, "B2GP-PLYP-D3(BJ)": 1.37, "CCSD(T)": 1.3}, "agreement": "They agree on its sign, and span 0.14 eV (11% of ωB97M-V's).", "of_which_eV": {"zero-point": -0.03, "spin–orbit": 0.0}, "dissociation_energy_of_MoCl(CO)⁻_into_these_in_ωB97M-V_eV": 2.61}, {"ion pair": "e⁻ + MoCl(CO) → Mo(CO)⁺ + Cl⁻ + e⁻", "eV": {"ωB97M-V": 7.44, "PBE0-D3(BJ)": 7.7, "r²SCAN-D4": 7.87, "B2GP-PLYP-D3(BJ)": 7.59, "CCSD(T)": 7.58}, "agreement": "They agree on its sign, and span 0.43 eV (6% of ωB97M-V's).", "of_which_eV": {"zero-point": -0.04, "spin–orbit": 0.0}}]}, {"parts": [{"species": "MoCl", "name": "molybdenum monochloride", "spins": {"MoCl": "sextet", "MoCl⁺": "quintet", "MoCl⁻": "septet"}, "in_ωB97M-V_eV": {"adiabatic ionisation energy": 7.99, "adiabatic electron affinity": 1.12}}, {"species": "CO", "name": "carbon monoxide", "spins": {"CO": "singlet", "CO⁺": "doublet"}, "in_ωB97M-V_eV": {"adiabatic ionisation energy": 14.21}, "notes": ["No form of CO⁻ was found that holds its electron and lies less than 1 eV above CO, in ωB97X-D3(BJ) and without zero-point energy."]}], "thresholds": [{"bond dissociation energy at 0 K": "MoCl(CO) → MoCl + CO", "eV": {"ωB97M-V": 1.33, "PBE0-D3(BJ)": 1.57, "r²SCAN-D4": 1.67, "B2GP-PLYP-D3(BJ)": 1.48, "CCSD(T)": 1.41}, "agreement": "They agree on its sign, and span 0.34 eV (26% of ωB97M-V's).", "of_which_eV": {"zero-point": -0.07, "spin–orbit": 0.0}}, {"dissociative ionisation": "e⁻ + MoCl(CO) → MoCl⁺ + CO + 2 e⁻", "eV": {"ωB97M-V": 9.33, "PBE0-D3(BJ)": 9.71, "r²SCAN-D4": 9.98, "B2GP-PLYP-D3(BJ)": 9.51, "CCSD(T)": 9.55}, "agreement": "They agree on its sign, and span 0.65 eV (7% of ωB97M-V's).", "of_which_eV": {"zero-point": -0.06, "spin–orbit": -0.05}, "dissociation_energy_of_MoCl(CO)⁺_into_these_in_ωB97M-V_eV": 1.39}, {"dissociative ionisation": "e⁻ + MoCl(CO) → MoCl + CO⁺ + 2 e⁻", "eV": {"ωB97M-V": 15.55, "PBE0-D3(BJ)": 15.55, "r²SCAN-D4": 15.5, "B2GP-PLYP-D3(BJ)": 15.5, "CCSD(T)": 15.4}, "agreement": "They agree on its sign, and span 0.15 eV (1% of ωB97M-V's).", "of_which_eV": {"zero-point": -0.06, "spin–orbit": 0.0}, "dissociation_energy_of_MoCl(CO)⁺_into_these_in_ωB97M-V_eV": 7.62}, {"dissociative attachment": "e⁻ + MoCl(CO) → MoCl⁻ + CO", "eV": {"ωB97M-V": 0.21, "PBE0-D3(BJ)": 0.44, "r²SCAN-D4": 0.5, "B2GP-PLYP-D3(BJ)": 0.4, "CCSD(T)": 0.18}, "agreement": "They agree on its sign, and span 0.32 eV (152% of ωB97M-V's).", "of_which_eV": {"zero-point": -0.08, "spin–orbit": 0.0}, "dissociation_energy_of_MoCl(CO)⁻_into_these_in_ωB97M-V_eV": 1.5}, {"ion pair": "e⁻ + MoCl(CO) → MoCl⁻ + CO⁺ + e⁻", "eV": {"ωB97M-V": 14.43, "PBE0-D3(BJ)": 14.41, "r²SCAN-D4": 14.33, "B2GP-PLYP-D3(BJ)": 14.43, "CCSD(T)": 14.18}, "agreement": "They agree on its sign, and span 0.25 eV (2% of ωB97M-V's).", "of_which_eV": {"zero-point": -0.07, "spin–orbit": 0.0}}]}], "notes": ["In ωB97M-V the lowest dissociative ionisation here is e⁻ + MoCl(CO) → MoCl⁺ + CO + 2 e⁻, at 9.33 eV. It's the lowest in the other methods too.", "In ωB97M-V the lowest dissociative attachment here is e⁻ + MoCl(CO) → MoCl⁻ + CO, at 0.21 eV. It's the lowest in the other methods too."]}, "structures": [{"species": "MoCl(CO)", "spin": "sextet", "⟨S²⟩_in_ωB97M-V": 8.76, "spins_relaxed": ["doublet", "quartet", "sextet"], "starts_relaxed": {"by the learned potential": 102, "by DFT": 15}, "in_ωB97X-D3(BJ)": {"parts": [{"part": "Mo", "count": 1, "Hirshfeld_charge_e": 0.36, "Hirshfeld_spin": 4.38}, {"part": "Cl", "count": 1, "distances_Å": {"Mo–Cl": 2.316}, "Hirshfeld_charge_e": -0.33, "Hirshfeld_spin": 0.14}, {"part": "CO", "count": 1, "distances_Å": {"Mo–C": 2.103}, "Hirshfeld_charge_e": -0.04, "Hirshfeld_spin": 0.49}], "angles_degrees": {"C–Mo–Cl": [180]}, "zero_point_energy_eV": 0.231, "harmonic_wavenumbers_cm⁻¹": "63 64 341 357 357 413 2138", "atoms_Å": "Mo 0.000 0.000 0.000; Cl 1.486 -1.536 0.891; C -1.352 1.397 -0.803; O -2.082 2.152 -1.233"}}, {"species": "MoCl(CO)⁺", "spin": "quintet", "⟨S²⟩_in_ωB97M-V": 6.01, "spins_relaxed": ["singlet", "triplet", "quintet", "septet"], "starts_relaxed": {"by the learned potential": 46, "by DFT": 13}, "in_ωB97X-D3(BJ)": {"parts": [{"part": "Mo", "count": 1, "Hirshfeld_charge_e": 0.86, "Hirshfeld_spin": 3.58}, {"part": "Cl", "count": 1, "distances_Å": {"Mo–Cl": 2.209}, "Hirshfeld_charge_e": -0.09, "Hirshfeld_spin": 0.22}, {"part": "CO", "count": 1, "distances_Å": {"Mo–C": 2.144}, "Hirshfeld_charge_e": 0.23, "Hirshfeld_spin": 0.21}], "angles_degrees": {"C–Mo–Cl": [97]}, "zero_point_energy_eV": 0.234, "harmonic_wavenumbers_cm⁻¹": "67 298 324 328 458 2306", "atoms_Å": "Mo 0.000 0.000 0.000; Cl -0.161 -2.114 0.618; C -2.027 0.237 -0.657; O -3.094 0.295 -0.982"}}, {"species": "MoCl(CO)⁻", "spin": "quintet", "⟨S²⟩_in_ωB97M-V": 6.12, "spins_relaxed": ["singlet", "triplet", "quintet", "septet"], "electronic_energies_of_other_low_spins_over_this_one_eV": {"triplet": {"ωB97M-V": 0.55, "PBE0-D3(BJ)": 0.57, "r²SCAN-D4": 0.5, "B2GP-PLYP-D3(BJ)": 0.38, "note": "This is a mixture of spins (⟨S²⟩ is 2.22 in ωB97M-V), so the pure triplet's gap may differ much."}}, "starts_relaxed": {"by the learned potential": 56, "by DFT": 17}, "in_ωB97X-D3(BJ)": {"parts": [{"part": "Mo", "count": 1, "Hirshfeld_charge_e": 0.0, "Hirshfeld_spin": 3.82}, {"part": "Cl", "count": 1, "distances_Å": {"Mo–Cl": 2.447}, "Hirshfeld_charge_e": -0.49, "Hirshfeld_spin": 0.09}, {"part": "CO", "count": 1, "distances_Å": {"Mo–C": 1.954}, "Hirshfeld_charge_e": -0.51, "Hirshfeld_spin": 0.09}], "angles_degrees": {"C–Mo–Cl": [180]}, "zero_point_energy_eV": 0.218, "harmonic_wavenumbers_cm⁻¹": "50 52 287 396 406 468 1851", "atoms_Å": "Mo 0.000 0.000 0.000; Cl 1.585 -1.608 0.943; C -1.266 1.288 -0.745; O -2.033 2.069 -1.197"}}], "notes_on_the_results": {"doubts": ["The methods disagree on the spin of Mo(CO)⁻: the doublet is lower in B2GP-PLYP-D3(BJ), by up to 0.11 eV. The relaxed Mo(CO)⁻ is taken as the quartet in every method.", "In ωB97M-V, Mo(CO)⁻ is a mixture of spins (⟨S²⟩ is 4.20, against 3.75 for a pure quartet), and no energy is corrected for that.", "The quintet of MoCl⁻ lies too close to its septet to be sure of its spin.", "In ωB97M-V, PBE0-D3(BJ) and r²SCAN-D4, MoCl(CO)⁻ at the neutral's structure slid away from the electronic state that it started in."]}, "run_times": ["search over shapes, conformers and spins, with the learned potential OrbMol-v2, 2 runs (3 to 4 atoms): 14 to 60 s each on 4 vCPUs (AMD EPYC, Intel Xeon).", "ωB97X-D3(BJ) relaxations of a neutral species, with its vibrations, and its single points in four functionals and with spin–orbit coupling, and its ions at that structure, its Hartree–Fock orbitals and its dipole in small fields, in PySCF, 5 runs (1 to 4 atoms): 20 to 897 s each on 4 vCPUs (AMD EPYC).", "CCSD(T) in a quadruple-zeta basis, in PySCF, 12 runs (2 to 4 atoms): 37 to 1,026 s each on 8 vCPUs (AMD EPYC, Intel Xeon).", "search over the ions' shapes, conformers and spins, with the learned potential OrbMol-v2, 2 runs (3 to 4 atoms): 23 to 53 s each on 4 vCPUs (AMD EPYC).", "ωB97X-D3(BJ) relaxations of a cation, with its vibrations, and its single points in four functionals and with spin–orbit coupling, in PySCF, 5 runs (1 to 4 atoms): 14 to 431 s each on 4 vCPUs (AMD EPYC).", "ωB97X-D3(BJ) relaxations of an anion, with its vibrations, and its single points in four functionals and with spin–orbit coupling, in PySCF, 4 runs (1 to 4 atoms): 13 to 824 s each on 4 vCPUs (AMD EPYC).", "CCSD(T) in a quadruple-zeta basis, in PySCF, 5 runs (1 to 2 atoms): 6 to 11 s each on 4 vCPUs (AMD EPYC).", "ωB97X-D3(BJ) relaxations of an anion, in PySCF (2 atoms): 14 s on 4 vCPUs (AMD EPYC)."]}